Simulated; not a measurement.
{"formula": "LuNiSb", "space_group": "F-43m", "property": "effective masses", "method": {"name": "r²SCAN without spin–orbit coupling or phonons, as the bare bands' conductivity masses, averaged over each edge's carriers at 300 K", "program": "The DFT code and BoltzTraP2 26.3.1", "known_error": "We have no test on the edges of a gap that may lie between d levels, whose masses depend strongly on the functional."}, "notes": ["The distance to the next band is the least at one k-point, among the states within 0.1 eV of the edge.", "Spin–orbit coupling on its heavy atoms can change the masses markedly.", "Spin–orbit coupling splits a degenerate valence top, and in our tests on nine cubic crystals made the holes' density-of-states mass 1.8 times lighter."], "caution": "The crystal's structure or ground state is in some doubt; see the notes after the results.", "values": {"electron_mass_mₑ": 0.62, "electron_density_of_states_mass_mₑ": 2.6, "effective_density_of_conduction_states_at_300_K_per_cm3": 1e+20, "conduction_bottom_at": "X", "distance_to_the_next_conduction_band_eV": 1.69, "hole_mass_mₑ": 0.3, "hole_density_of_states_mass_mₑ": 0.93, "effective_density_of_valence_states_at_300_K_per_cm3": 2.3e+19, "valence_top_at": "Γ", "distance_to_the_next_valence_band_eV": 0.0}, "measured": ["Measured: hole mass 1.2 m_e (300 K, density-of-states mass)."], "structure": {"cell": {"a": 6.225}, "sites": [["Lu", "4a", 0, 0, 0], ["Ni", "4c", 0.25, 0.25, 0.25], ["Sb", "4b", 0.5, 0.5, 0.5]], "relaxed_in": "r²SCAN", "starting_structure": "a measured one from the Crystallography Open Database"}, "ground_state": {"method": "r²SCAN", "program": "dft", "energy_above_hull_meV_per_atom": 0, "magnetic_order": "none"}, "notes_on_the_results": {"notes": ["Three bands meet at the valence top.", "The remaining notes are on the crystal's structure and ground state.", "Without spin–orbit coupling, a narrow gap in r²SCAN of a compound of Sb, Te, Hg or Tl can be too wide as well as too narrow."]}, "run_times": {"this_property": ["r²SCAN single point with band energies, 7 runs (3 atoms, 7×7×7 k-mesh): from 6 s (bands at 45 k-points) to 11 s (bands at 320 k-points) on 4 vCPUs (AMD EPYC), summing to 62 s.", "BoltzTraP2, band interpolation and Boltzmann transport (3 atoms, 4 bands, 627 irreducible k-points): 47 s on 4 vCPUs (AMD EPYC).", "Together these used 7.3 vCPU-minutes."]}}